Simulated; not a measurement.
{"subject": "A step of wet etching: the Si–O bond of Si(OH)₃–OB(OH)₃⁻, attacked in water by H₂PO₄⁻, with 3 further water molecules", "context": "The cluster is a free molecule that stands for one site of borosilicate glass, with no lattice to hold it. The etchant is met in hot phosphoric acid. Clusters and etchants are crossed systematically, so this needn't be a workable etch, and one step's rate isn't a film's etch rate.", "cluster_smiles": "O[B-](O)(O)[O:2][Si:1](O)(O)O", "etchant_smiles": "[O-:3]P(O)(O)=O", "numbered_atoms": "1 is the centre, 2 leaves it, and 3 or an atom like it attacks. Protons on N, O, S and halogens are free to move, so the names are of the starting forms.", "total_charge": -2, "method": {"search": "A learned potential (OrbMol-v2), with a correction for the solvent that we fitted to DFT, searched at random for the complexes, intermediates and saddles, with protons passing directly or by way of the other molecules. It kept only paths on which the named etchant breaks the named bond, though a water may bind the centre too, and which leave the cluster's other bonds whole. So an attack by another of the molecules, on another bond or on a capping group may be faster. Most of that search ran on a quicker network that we taught to copy the potential, which then refined the lowest. All structures are closed shells, so no path by way of radicals, or of the solid's own electrons and holes, was searched.", "structures_and_vibrations": "B3LYP-D4 in PySCF, in a C-PCM continuum of water with SMD's radii (but at least 2 Å for metals), then converged the lowest candidates, followed each saddle downhill to both its ends by relaxations in short steps, and gave the vibrations, by differences of its forces. Its basis is def2-SVP on H to F, and def2-TZVP on heavier atoms without the main groups' f functions, with diffuse functions on N, chalcogens and halogens. Every structure, vibration and energy here is from DFT or beyond. ", "energies": "Final energies are single points by PySCF, in the def2-TZVPD basis with density fitting, in SMD's continuum of water at 25 °C, with SMD18's radii for Br and I and at least 2 Å for each metal. Elements past Kr have def2's scalar-relativistic core potentials, and there is no other relativity, no spin–orbit coupling and no counterpoise correction. The second continuum is C-PCM, with 1.2 times the van der Waals radii (1.32 Å for H, and at least 2.4 Å for metals) and no surface tensions. The values in a vacuum are on the same structures. There most ions with two or more negative charges don't bind their last electrons, which only the basis holds in. CCSD(T) is a composite estimate of its basis limit in a vacuum, with ωB97M-V's solvation energy added: Hartree–Fock in quadruple zeta, MP2's correlation extrapolated from triple and quadruple zeta (both by PySCF), and Psi4's DLPNO-CCSD(T) less its local MP2 in triple zeta, with its normal cut-offs, but for a tight one on pairs and looser ones on triples. The bases are jun-cc-pV(n+d)Z for H, B to F and Al to Cl, cc-pwCVnZ for the d block, and aug-cc-pwCVnZ less its highest diffuse shell for the heavier p block, with core potentials from Cu on. The d block's outer cores and the heavier p block's d shells are correlated, and other cores are frozen. On 14 small reactions of ours, the local approximation was 0.014 eV (0.6% of their mean size) from canonical CCSD(T) on average, and at most 0.04 eV (3%), and bound every complex a little too weakly.", "charges_and_bond_orders": "Charges, Wiberg's bond orders (both in intrinsic atomic orbitals) and frontier levels are ωB97M-V's in SMD. Atoms are numbered by their lines in that point's own structure, and angles are in degrees.", "free_energies": "A free energy adds to each method's energy the zero-point and thermal terms of a rigid rotor and harmonic oscillator, with Grimme's free-rotor entropy for soft modes, at 1 mol/L. Each state is the lowest arrangement that was found for it, with no symmetry number or entropy of conformers, so values are for one bond. Changes of conformer and of hydrogen bonds, the moves of protons away from an intermediate's centre or within the reactants' and products' complexes, and a metal's uptake of water are all taken to be fast.", "barriers_and_rates": "The barrier is the largest rise in free energy along the path, from the separate reactants, their complex, or any intermediate that is reached before that rise's top. B3LYP-D4, with estimated thermal terms, judges which minima off the path are so reached. But where such a minimum seemed deep enough to raise the barrier, and its way in lay within about 30 kJ/mol of that top, ωB97M-V at 25 °C settles it for all methods. Every method's barrier is along the path that is lowest by ωB97M-V, which needn't be its own lowest. Rates are Eyring's, with no tunnelling or recrossing. The continuum is that of pure water at 25 °C at every temperature, which is a rough stand-in for a hot or concentrated bath, and its own entropy is counted in the energy. Bringing molecules together costs a gas's entropy here, so a barrier from the separate reactants probably grows too fast with temperature, by roughly 15 kJ/mol in 100 K, and these rates give no reliable activation energy."}, "known_errors": "These calculations missed their check against measurements, in every method. On 31 measured rates of molecules in water, ωB97M-V's barriers are 13 kJ/mol (17%) off on average, which is over a hundredfold in rate. It orders 49 of 53 clearly different pairs of molecules' rates rightly, but its differences are about as far off as the measured ones are large. Against 19 etch rates of Si, Ge and their compounds, each taken as one site's barrier, it's 27 kJ/mol (30%) off, and orders only 16 of 21 clear pairs rightly, so it doesn't predict selectivities. Its 22 activation energies are 30 kJ/mol (51%) too low on average. No molecule tested an oxidation, fluoride's attack on Si, or any bond of Si or Ge but Si–O, and nothing tested HfO₂, ZrO₂, a low-k film or any III–V compound but AlN. For Si–O bonds, ωB97M-V's barriers are 13 kJ/mol (19%) too high on average for four methylsiloxanes with H₃O⁺ and OH⁻, but 30 (30%) too low against six etch rates of silica. In our own tests, three new searches in place of the one, with an earlier and less thorough way of following them up, moved 102 barriers by 4 kJ/mol (6%) on average, 13 of them by over 10, and by at most 26. Converging and vibrating the structures again in a triple-zeta basis on every atom moved 21 smaller cases' barriers by 1.2 kJ/mol (1.4%) on average, and by at most 4. The forces leave out the grid's response. Adding it, on a finer grid, moved 34 structures' free energies by 0.3 kJ/mol on average (0.4% of a typical barrier), and by at most 3.", "separate_reactants": {"about": "The zero of every level is the cluster alone at 1 mol/L, and the etchant together with its waters at 1 mol/L, each in the continuum.", "cluster": {"centre": "Si6", "centre's_charge": 1.94, "centre's_neighbours": [{"atoms": "Si6–O5", "group": "O(B), which leaves", "length_ang": 1.614, "bond_order": 0.78, "charge": -0.95, "hydrogen_bonds_accepted": 0}, {"atoms": "Si6–O7", "group": "OH", "length_ang": 1.648, "bond_order": 0.73, "charge": -0.95, "hydrogen_bonds_accepted": 0, "angle_from_the_leaving_atom": 108}, {"atoms": "Si6–O8", "group": "OH", "length_ang": 1.643, "bond_order": 0.74, "charge": -0.92, "hydrogen_bonds_accepted": 0, "angle_from_the_leaving_atom": 112}, {"atoms": "Si6–O9", "group": "OH", "length_ang": 1.647, "bond_order": 0.72, "charge": -0.92, "hydrogen_bonds_accepted": 0, "angle_from_the_leaving_atom": 114}], "highest_filled_eV": -10.25, "lowest_empty_eV": 0.654}, "etchant_with_its_waters": {"molecules": "H₂PO₄⁻ + 3 H₂O", "highest_filled_eV": -10.132}}, "mechanism": "associative: the centre takes a new group, and the bond breaks afterwards", "lowest_path_found": [{"point": "the reactants' complex", "molecules": "BSiH₆O₇⁻ + H₂PO₄⁻ + 3 H₂O", "free_energy_at_25_C_kJ_per_mol": {"ωB97M-V": -5.3, "PBE0-D3(BJ)": -12.1, "r²SCAN-D4": -16.6, "LC-ωPBE-D3(BJ)": -4.9, "ωB97M-V in C-PCM": -15.6}, "energy_without_thermal_terms_by_ωB97M-V_kJ_per_mol": -77.1, "centre": "Si6", "centre's_charge": 1.92, "centre's_neighbours": [{"atoms": "Si6–O5", "group": "O(B), which leaves", "length_ang": 1.625, "bond_order": 0.73, "charge": -0.9, "hydrogen_bonds_accepted": 1}, {"atoms": "Si6–O7", "group": "OH", "length_ang": 1.631, "bond_order": 0.77, "charge": -0.95, "hydrogen_bonds_accepted": 0, "angle_from_the_leaving_atom": 109}, {"atoms": "Si6–O8", "group": "OH", "length_ang": 1.63, "bond_order": 0.78, "charge": -0.94, "hydrogen_bonds_accepted": 0, "angle_from_the_leaving_atom": 113}, {"atoms": "Si6–O9", "group": "OH", "length_ang": 1.659, "bond_order": 0.69, "charge": -0.9, "hydrogen_bonds_accepted": 1, "angle_from_the_leaving_atom": 112}]}, {"point": "saddle 1", "what": "Between the two ends of its descents, Si6–O10 forms and H24 moves from O12 to O5.", "unstable_mode_per_cm": "709i", "that_mode_mostly_changes": ["O5–H24", "O12–H24"], "free_energy_at_25_C_kJ_per_mol": {"ωB97M-V": 46.6, "PBE0-D3(BJ)": 43.2, "r²SCAN-D4": 35.4, "LC-ωPBE-D3(BJ)": 44.8, "ωB97M-V in C-PCM": 43.7}, "energy_without_thermal_terms_by_ωB97M-V_kJ_per_mol": -23.7, "centre": "Si6", "centre's_charge": 1.86, "centre's_neighbours": [{"atoms": "Si6–O5", "group": "O(B), which leaves", "length_ang": 1.691, "bond_order": 0.63, "charge": -0.83, "hydrogen_bonds_accepted": 1}, {"atoms": "Si6–O7", "group": "OH", "length_ang": 1.686, "bond_order": 0.68, "charge": -0.9, "hydrogen_bonds_accepted": 1, "angle_from_the_leaving_atom": 121}, {"atoms": "Si6–O8", "group": "OH", "length_ang": 1.712, "bond_order": 0.62, "charge": -0.95, "hydrogen_bonds_accepted": 0, "angle_from_the_leaving_atom": 95}, {"atoms": "Si6–O9", "group": "OH", "length_ang": 1.674, "bond_order": 0.71, "charge": -0.92, "hydrogen_bonds_accepted": 0, "angle_from_the_leaving_atom": 117}, {"atoms": "Si6–O10", "group": "O(P)", "length_ang": 1.943, "bond_order": 0.41, "charge": -1.02, "hydrogen_bonds_accepted": 0, "angle_from_the_leaving_atom": 87}], "other_changing_bonds": [{"atoms": "O5–H24", "length_ang": 1.234, "bond_order": 0.37}, {"atoms": "O12–H24", "length_ang": 1.177, "bond_order": 0.45}]}, {"point": "intermediate 1", "what": "an adduct", "molecules": "BSiH₈PO₁₁²⁻ + 3 H₂O", "free_energy_at_25_C_kJ_per_mol": {"ωB97M-V": 32.6, "PBE0-D3(BJ)": 31.8, "r²SCAN-D4": 27.1, "LC-ωPBE-D3(BJ)": 33.3, "ωB97M-V in C-PCM": 22.7}, "energy_without_thermal_terms_by_ωB97M-V_kJ_per_mol": -44.0, "centre": "Si6", "centre's_charge": 1.87, "centre's_neighbours": [{"atoms": "Si6–O5", "group": "OH(B), which leaves", "length_ang": 2.068, "bond_order": 0.3, "charge": -0.74, "hydrogen_bonds_accepted": 0}, {"atoms": "Si6–O7", "group": "OH", "length_ang": 1.661, "bond_order": 0.7, "charge": -0.9, "hydrogen_bonds_accepted": 1, "angle_from_the_leaving_atom": 85}, {"atoms": "Si6–O8", "group": "OH", "length_ang": 1.666, "bond_order": 0.7, "charge": -0.9, "hydrogen_bonds_accepted": 1, "angle_from_the_leaving_atom": 81}, {"atoms": "Si6–O9", "group": "OH", "length_ang": 1.651, "bond_order": 0.75, "charge": -0.93, "hydrogen_bonds_accepted": 0, "angle_from_the_leaving_atom": 87}, {"atoms": "Si6–O13", "group": "O(P)", "length_ang": 1.729, "bond_order": 0.58, "charge": -1.0, "hydrogen_bonds_accepted": 0, "angle_from_the_leaving_atom": 178}]}, {"point": "saddle 2", "what": "Between the two ends of its descents, Si6–O5 breaks.", "unstable_mode_per_cm": "110i", "that_mode_mostly_changes": ["O5–Si6"], "free_energy_at_25_C_kJ_per_mol": {"ωB97M-V": 33.0, "PBE0-D3(BJ)": 35.2, "r²SCAN-D4": 29.7, "LC-ωPBE-D3(BJ)": 35.5, "ωB97M-V in C-PCM": 21.5}, "energy_without_thermal_terms_by_ωB97M-V_kJ_per_mol": -39.5, "centre": "Si6", "centre's_charge": 1.88, "centre's_neighbours": [{"atoms": "Si6–O5", "group": "OH(B), which leaves", "length_ang": 2.286, "bond_order": 0.21, "charge": -0.76, "hydrogen_bonds_accepted": 0}, {"atoms": "Si6–O7", "group": "OH", "length_ang": 1.649, "bond_order": 0.73, "charge": -0.91, "hydrogen_bonds_accepted": 1, "angle_from_the_leaving_atom": 85}, {"atoms": "Si6–O8", "group": "OH", "length_ang": 1.65, "bond_order": 0.74, "charge": -0.93, "hydrogen_bonds_accepted": 0, "angle_from_the_leaving_atom": 79}, {"atoms": "Si6–O9", "group": "OH", "length_ang": 1.645, "bond_order": 0.74, "charge": -0.91, "hydrogen_bonds_accepted": 1, "angle_from_the_leaving_atom": 82}, {"atoms": "Si6–O13", "group": "O(P)", "length_ang": 1.697, "bond_order": 0.6, "charge": -1.0, "hydrogen_bonds_accepted": 0, "angle_from_the_leaving_atom": 178}]}, {"point": "the products' complex", "molecules": "SiH₄PO₇⁻ + BH₄O₄⁻ + 3 H₂O", "free_energy_at_25_C_kJ_per_mol": {"ωB97M-V": 8.6, "PBE0-D3(BJ)": 0.9, "r²SCAN-D4": -3.3, "LC-ωPBE-D3(BJ)": 9.3, "ωB97M-V in C-PCM": -1.0}, "energy_without_thermal_terms_by_ωB97M-V_kJ_per_mol": -63.7, "centre": "Si6", "centre's_charge": 1.92, "centre's_neighbours": [{"atoms": "Si6–O5", "group": "OH(B), which leaves", "length_ang": 3.46, "bond_order": 0, "charge": -0.79, "hydrogen_bonds_accepted": 1}, {"atoms": "Si6–O7", "group": "OH", "length_ang": 1.627, "bond_order": 0.78, "charge": -0.95, "hydrogen_bonds_accepted": 0}, {"atoms": "Si6–O8", "group": "OH", "length_ang": 1.62, "bond_order": 0.8, "charge": -0.94, "hydrogen_bonds_accepted": 0}, {"atoms": "Si6–O9", "group": "OH", "length_ang": 1.63, "bond_order": 0.77, "charge": -0.96, "hydrogen_bonds_accepted": 0}, {"atoms": "Si6–O14", "group": "O(P)", "length_ang": 1.668, "bond_order": 0.64, "charge": -0.99, "hydrogen_bonds_accepted": 1}]}], "barrier": {"at_25_C_kJ_per_mol": {"ωB97M-V": 51.9, "PBE0-D3(BJ)": 55.2, "r²SCAN-D4": 52.1, "LC-ωPBE-D3(BJ)": 49.8, "ωB97M-V in C-PCM": 59.3}, "range_over_the_methods_kJ_per_mol": 9.5, "that_range_as_percent_of_ωB97M-V's_barrier": 18, "by_ωB97M-V_it_runs": "from the reactants' complex to saddle 1", "its_parts_by_ωB97M-V_kJ_per_mol": {"energy_in_a_vacuum": 47.3, "the_continuum": 6.0, "zero_point_energy": -5.9, "thermal_enthalpy": -2.1, "minus_T_times_entropy": 6.5}, "the_same_rise_by_the_structures'_B3LYP-D4_kJ_per_mol": 70.6}, "rates": [{"celsius": 25, "barrier_by_ωB97M-V_kJ_per_mol": 51.9, "log10_of_the_rate_per_second_with_1_mol_per_L_of_etchant": {"ωB97M-V": 3.7, "PBE0-D3(BJ)": 3.1, "r²SCAN-D4": 3.7, "LC-ωPBE-D3(BJ)": 4.1, "ωB97M-V in C-PCM": 2.4}, "log10_of_the_dilute_rate_constant_from_the_separate_reactants_by_ωB97M-V_L_per_mol_s": 4.6}, {"celsius": 80, "barrier_by_ωB97M-V_kJ_per_mol": 59.1, "log10_of_the_rate_per_second_with_1_mol_per_L_of_etchant": {"ωB97M-V": 4.1, "PBE0-D3(BJ)": 4.6, "r²SCAN-D4": 5.0, "LC-ωPBE-D3(BJ)": 4.4, "ωB97M-V in C-PCM": 3.9}}, {"celsius": 160, "barrier_by_ωB97M-V_kJ_per_mol": 77.2, "log10_of_the_rate_per_second_with_1_mol_per_L_of_etchant": {"ωB97M-V": 3.6, "PBE0-D3(BJ)": 4.1, "r²SCAN-D4": 5.0, "LC-ωPBE-D3(BJ)": 3.9, "ωB97M-V in C-PCM": 4.0}}], "another_path": {"mechanism": "associative: the centre takes a new group, and the bond breaks afterwards", "points": ["the reactants' complex", {"point": "saddle 3", "what": "Between the two ends of its descents, Si6–O14 forms.", "unstable_mode_per_cm": "119i", "that_mode_mostly_changes": ["Si6–O14"], "free_energy_at_25_C_kJ_per_mol": {"ωB97M-V": 48.1, "PBE0-D3(BJ)": 48.7, "r²SCAN-D4": 42.5, "LC-ωPBE-D3(BJ)": 50.4, "ωB97M-V in C-PCM": 37.6}, "energy_without_thermal_terms_by_ωB97M-V_kJ_per_mol": -28.8, "note": "By ωB97M-V, with the thermal terms, it lies under a neighbouring minimum, and so is no barrier from that side.", "centre": "Si6", "centre's_charge": 1.86, "centre's_neighbours": [{"atoms": "Si6–O5", "group": "O(B), which leaves", "length_ang": 1.634, "bond_order": 0.73, "charge": -0.9, "hydrogen_bonds_accepted": 1}, {"atoms": "Si6–O7", "group": "OH", "length_ang": 1.677, "bond_order": 0.69, "charge": -0.89, "hydrogen_bonds_accepted": 1, "angle_from_the_leaving_atom": 120}, {"atoms": "Si6–O8", "group": "OH", "length_ang": 1.724, "bond_order": 0.58, "charge": -0.88, "hydrogen_bonds_accepted": 2, "angle_from_the_leaving_atom": 97}, {"atoms": "Si6–O9", "group": "OH", "length_ang": 1.665, "bond_order": 0.72, "charge": -0.92, "hydrogen_bonds_accepted": 0, "angle_from_the_leaving_atom": 119}, {"atoms": "Si6–O14", "group": "O(P)", "length_ang": 2.1, "bond_order": 0.32, "charge": -1.03, "hydrogen_bonds_accepted": 0, "angle_from_the_leaving_atom": 88}]}, {"point": "intermediate 2", "what": "an adduct", "molecules": "BSiH₈PO₁₁²⁻ + 3 H₂O", "free_energy_at_25_C_kJ_per_mol": {"ωB97M-V": 51.5, "PBE0-D3(BJ)": 49.9, "r²SCAN-D4": 42.0, "LC-ωPBE-D3(BJ)": 51.8, "ωB97M-V in C-PCM": 45.8}, "energy_without_thermal_terms_by_ωB97M-V_kJ_per_mol": -28.7, "centre": "Si6", "centre's_charge": 1.85, "centre's_neighbours": [{"atoms": "Si6–O5", "group": "O(B), which leaves", "length_ang": 1.67, "bond_order": 0.66, "charge": -0.89, "hydrogen_bonds_accepted": 1}, {"atoms": "Si6–O7", "group": "OH", "length_ang": 1.793, "bond_order": 0.52, "charge": -0.89, "hydrogen_bonds_accepted": 1, "angle_from_the_leaving_atom": 94}, {"atoms": "Si6–O8", "group": "OH", "length_ang": 1.684, "bond_order": 0.7, "charge": -0.92, "hydrogen_bonds_accepted": 0, "angle_from_the_leaving_atom": 120}, {"atoms": "Si6–O9", "group": "OH", "length_ang": 1.68, "bond_order": 0.69, "charge": -0.91, "hydrogen_bonds_accepted": 1, "angle_from_the_leaving_atom": 116}, {"atoms": "Si6–O10", "group": "O(P)", "length_ang": 1.834, "bond_order": 0.48, "charge": -1.01, "hydrogen_bonds_accepted": 0, "angle_from_the_leaving_atom": 91}]}, {"point": "saddle 4", "what": "Between the two ends of its descents, H24 moves from O12 to O5.", "unstable_mode_per_cm": "732i", "that_mode_mostly_changes": ["O5–H24", "O12–H24"], "free_energy_at_25_C_kJ_per_mol": {"ωB97M-V": 46.7, "PBE0-D3(BJ)": 42.5, "r²SCAN-D4": 35.0, "LC-ωPBE-D3(BJ)": 45.1, "ωB97M-V in C-PCM": 37.4}, "energy_without_thermal_terms_by_ωB97M-V_kJ_per_mol": -24.7, "note": "By ωB97M-V, with the thermal terms, it lies under a neighbouring minimum, and so is no barrier from that side.", "centre": "Si6", "centre's_charge": 1.86, "centre's_neighbours": [{"atoms": "Si6–O5", "group": "O(B), which leaves", "length_ang": 1.7, "bond_order": 0.62, "charge": -0.82, "hydrogen_bonds_accepted": 1}, {"atoms": "Si6–O7", "group": "OH", "length_ang": 1.694, "bond_order": 0.66, "charge": -0.88, "hydrogen_bonds_accepted": 1, "angle_from_the_leaving_atom": 121}, {"atoms": "Si6–O8", "group": "OH", "length_ang": 1.679, "bond_order": 0.7, "charge": -0.92, "hydrogen_bonds_accepted": 0, "angle_from_the_leaving_atom": 118}, {"atoms": "Si6–O9", "group": "OH", "length_ang": 1.729, "bond_order": 0.6, "charge": -0.96, "hydrogen_bonds_accepted": 0, "angle_from_the_leaving_atom": 94}, {"atoms": "Si6–O10", "group": "O(P)", "length_ang": 1.859, "bond_order": 0.46, "charge": -1.01, "hydrogen_bonds_accepted": 0, "angle_from_the_leaving_atom": 89}], "other_changing_bonds": [{"atoms": "O5–H24", "length_ang": 1.224, "bond_order": 0.38}, {"atoms": "O12–H24", "length_ang": 1.187, "bond_order": 0.44}]}, "intermediate 1", "saddle 2", "the products' complex"], "barrier_at_25_C_kJ_per_mol": {"ωB97M-V": 56.8, "PBE0-D3(BJ)": 62.0, "r²SCAN-D4": 59.1, "LC-ωPBE-D3(BJ)": 56.7, "ωB97M-V in C-PCM": 61.4}}, "net_reaction": {"about": "That bond's reaction with the neutral reagent, between separate molecules in the continuum with no explicit water, each at 1 mol/L but for water, which is pure. Against eight measured equilibria, ωB97M-V's net reactions are 28 kJ/mol (109%) too favourable for the four in which HF replaces a borate's OH, and 6 (47%) off on average for the rest.", "smiles": "O=P(O)(O)O + O[B-](O)(O)O[Si](O)(O)O >> O=P(O)(O)O[Si](O)(O)O + O[B-](O)(O)O", "free_energy_at_25_C_kJ_per_mol": {"ωB97M-V": 18.6, "PBE0-D3(BJ)": 17.7, "r²SCAN-D4": 20.4, "LC-ωPBE-D3(BJ)": 16.2, "CCSD(T)": 16.8, "ωB97M-V in C-PCM": 25.3}, "energy_without_thermal_terms_by_ωB97M-V_kJ_per_mol": 20.8}, "starts_in_the_search": 10697, "doubts": ["With a charge of -2, the continuum's errors are likely to be much larger than usual."], "series": ["Si(OH)₃ bound to a glass's dopant through O, in which what changes is the group that leaves", "Si(OH)₃–OB(OH)₃⁻ with each etchant"], "structures_ang": {"the separate cluster": ["O 0.660 1.248 1.490", "B -0.306 0.171 1.247", "O -1.545 0.783 0.691", "O -0.539 -0.553 2.501", "O 0.184 -0.794 0.209", "Si 0.475 -0.448 -1.340", "O -0.612 0.690 -1.827", "O 0.408 -1.780 -2.300", "O 2.016 0.052 -1.638", "H 1.458 0.896 1.908", "H -1.823 1.538 1.226", "H -1.114 -1.315 2.348", "H -1.157 0.959 -1.045", "H -0.431 -2.262 -2.340", "H 2.328 0.815 -1.130"], "the reactants' complex": ["O -2.826 -0.225 0.742", "B -1.439 -0.717 0.833", "O -1.245 -1.966 0.075", "O -1.085 -0.955 2.229", "O -0.587 0.362 0.219", "Si 0.282 1.528 0.945", "O 1.141 2.324 -0.190", "O -0.641 2.585 1.775", "O 1.404 0.895 1.990", "O 1.321 0.318 -4.327", "P 1.238 -0.092 -2.893", "O -0.269 0.142 -2.397", "O 1.464 -1.674 -2.836", "O 2.177 0.582 -1.906", "O 1.337 -2.673 -0.404", "O -3.259 2.352 1.256", "O 3.103 -0.681 0.342", "H -3.441 -0.851 1.149", "H -1.535 -1.854 -0.842", "H -0.317 -1.539 2.294", "H 1.572 1.743 -0.879", "H -1.617 2.593 1.576", "H 1.042 0.337 2.698", "H -0.384 0.201 -1.401", "H 1.419 -2.077 -1.910", "H 0.418 -2.404 -0.144", "H 1.944 -2.018 0.017", "H -3.177 1.379 1.041", "H -3.530 2.776 0.428", "H 2.635 -0.156 1.024", "H 2.855 -0.235 -0.505"], "saddle 1": ["O 2.239 -0.077 -1.572", "B 0.925 0.478 -1.826", "O 0.572 0.350 -3.240", "O 0.878 1.892 -1.436", "O -0.095 -0.313 -0.974", "Si -1.784 -0.243 -0.948", "O -2.602 0.715 0.173", "O -1.914 0.994 -2.125", "O -2.616 -1.383 -1.850", "O -1.729 -1.587 0.454", "P -0.656 -2.055 1.463", "O 0.715 -1.761 0.760", "O -0.735 -1.113 2.750", "O -0.810 -3.464 1.926", "O 2.764 -0.329 1.826", "O 1.671 2.132 1.166", "O -0.736 1.472 2.226", "H 2.492 0.014 -0.642", "H 0.590 -0.577 -3.516", "H -0.031 2.221 -1.512", "H -2.899 0.196 0.934", "H -1.287 0.849 -2.857", "H -2.684 -2.236 -1.398", "H 0.429 -1.049 -0.133", "H -0.699 -0.122 2.555", "H 2.049 -0.924 1.490", "H 3.582 -0.662 1.429", "H 2.149 1.291 1.354", "H 1.418 2.074 0.209", "H -1.342 1.469 1.458", "H 0.145 1.749 1.857"], "intermediate 1": ["O 2.552 1.638 0.915", "B 1.419 2.470 1.339", "O 1.505 3.870 0.965", "O 1.227 2.371 2.793", "O 0.249 1.813 0.614", "Si -0.402 -0.118 0.962", "O 1.107 -0.580 0.444", "O -1.555 0.342 -0.150", "O -0.552 0.298 2.553", "O -2.711 -3.575 1.292", "P -1.810 -2.801 0.382", "O -0.705 -3.831 -0.163", "O -0.988 -1.727 1.199", "O -2.466 -2.091 -0.795", "O -0.677 1.204 -2.597", "O -0.975 -1.575 -3.057", "O 1.145 -2.488 -1.541", "H 3.271 1.667 1.561", "H 1.705 3.964 0.024", "H 0.827 3.179 3.144", "H 1.785 0.138 0.497", "H -2.078 -0.439 -0.467", "H -0.021 1.091 2.801", "H 0.021 -3.390 -0.697", "H -0.500 2.420 0.541", "H 0.263 1.430 -2.531", "H -0.952 1.003 -1.669", "H -1.554 -1.783 -2.283", "H -0.861 -0.600 -3.015", "H 0.493 -2.129 -2.192", "H 1.239 -1.770 -0.871"], "saddle 2": ["O 2.337 2.375 0.710", "B 1.069 2.962 1.198", "O 1.047 4.419 1.134", "O 0.815 2.538 2.586", "O -0.002 2.339 0.353", "Si -0.252 0.066 0.347", "O 1.337 0.043 -0.091", "O -1.362 0.503 -0.793", "O -0.576 0.318 1.940", "O -2.141 -3.512 0.487", "P -1.284 -2.711 -0.448", "O -0.118 -3.667 -0.990", "O -0.496 -1.613 0.368", "O -1.983 -2.031 -1.613", "O -2.268 -1.883 2.866", "O -0.393 -1.331 -3.710", "O 1.711 -1.986 -2.036", "H 3.070 2.532 1.322", "H 1.318 4.733 0.260", "H 0.264 3.189 3.045", "H 1.853 0.865 0.126", "H -1.758 -0.291 -1.224", "H -0.175 1.141 2.323", "H 0.627 -3.134 -1.397", "H 0.040 2.640 -0.565", "H -1.685 -1.138 2.618", "H -2.245 -2.473 2.082", "H -1.023 -1.578 -2.985", "H -0.514 -0.377 -3.830", "H 1.076 -1.668 -2.722", "H 1.712 -1.270 -1.362"], "the products' complex": ["O 1.159 2.998 -0.421", "B 1.837 1.854 0.262", "O 3.146 2.229 0.804", "O 2.028 0.798 -0.752", "O 0.973 1.428 1.386", "Si -1.693 0.973 -0.773", "O -1.029 2.173 -1.648", "O -3.238 0.829 -1.240", "O -1.585 1.253 0.830", "O -2.067 -2.609 -1.283", "P -0.804 -1.977 -0.769", "O 0.498 -2.526 -1.273", "O -0.882 -2.032 0.824", "O -0.818 -0.404 -1.117", "O 2.832 -1.713 -0.107", "O 1.349 -1.292 2.081", "O -4.413 -1.507 -0.712", "H 0.954 3.703 0.210", "H 3.747 2.482 0.090", "H 1.182 0.442 -1.064", "H -0.198 2.567 -1.239", "H -3.740 -0.003 -1.014", "H -0.628 1.340 1.138", "H 2.044 -2.110 -0.556", "H -0.051 -1.755 1.312", "H 2.719 -0.753 -0.325", "H 2.023 -1.535 1.388", "H 1.223 0.547 1.725", "H 1.602 -1.758 2.893", "H -4.601 -1.629 0.231", "H -3.568 -2.011 -0.881"], "saddle 3": ["O 1.418 0.277 1.805", "B 1.592 0.590 0.375", "O 2.502 -0.436 -0.159", "O 2.171 1.908 0.123", "O 0.255 0.491 -0.343", "Si -1.316 0.534 0.105", "O -2.014 -0.777 0.884", "O -1.085 1.440 1.553", "O -2.318 1.652 -0.615", "O -1.543 -1.286 -4.069", "P -0.906 -1.190 -2.726", "O 0.418 -0.299 -2.789", "O -0.428 -2.649 -2.302", "O -1.762 -0.598 -1.607", "O 0.102 -2.104 2.208", "O 0.202 3.798 1.123", "O 1.183 -2.792 -0.268", "H 0.650 0.783 2.127", "H 2.845 -0.169 -1.023", "H 1.563 2.614 0.411", "H -2.321 -1.442 0.249", "H -1.859 1.507 2.129", "H -2.633 1.353 -1.481", "H 0.530 0.110 -1.869", "H 0.166 -2.691 -1.477", "H -0.751 -1.758 1.871", "H 0.685 -1.304 2.140", "H -0.322 2.988 1.345", "H 0.529 4.124 1.974", "H 1.716 -1.951 -0.295", "H 0.728 -2.723 0.603"], "intermediate 2": ["O 2.756 1.901 0.935", "B 1.809 1.288 0.041", "O 1.376 2.158 -1.011", "O 2.610 0.059 -0.665", "O 0.712 0.689 0.779", "Si 0.366 -0.810 1.428", "O 2.053 -1.405 1.310", "O 0.442 -1.038 3.095", "O -0.055 -2.010 0.329", "O -1.395 -0.343 1.648", "P -2.343 0.763 1.082", "O -1.451 2.109 1.122", "O -2.675 0.463 -0.381", "O -3.537 0.966 1.968", "O -0.872 0.970 -2.254", "O -2.616 -2.177 -0.775", "O 0.836 -1.177 -2.209", "H 3.408 2.425 0.450", "H 0.594 1.798 -1.476", "H 2.039 -0.351 -1.383", "H 2.587 -1.145 2.073", "H -0.380 -0.776 3.532", "H -1.002 -2.056 0.067", "H -0.510 1.817 0.955", "H 2.604 -0.647 0.077", "H -1.333 1.321 -3.030", "H -1.575 0.804 -1.560", "H -2.432 -2.343 -1.711", "H -2.712 -1.188 -0.699", "H 0.187 -0.445 -2.345", "H 0.511 -1.620 -1.392"], "saddle 4": ["O 2.449 0.075 -1.347", "B 1.085 0.387 -1.710", "O 0.852 0.126 -3.134", "O 0.775 1.791 -1.345", "O 0.138 -0.543 -0.953", "Si -1.559 -0.646 -0.956", "O -2.487 0.329 0.073", "O -2.265 -1.897 -1.826", "O -1.757 0.488 -2.246", "O -1.448 -1.807 0.492", "P -0.362 -2.320 1.471", "O 1.000 -1.898 0.828", "O -0.529 -1.507 2.832", "O -0.456 -3.773 1.791", "O 2.751 0.108 1.631", "O 1.008 2.240 1.269", "O -1.163 0.985 2.377", "H 2.618 0.188 -0.394", "H 1.312 0.781 -3.677", "H -0.146 1.979 -1.584", "H -2.779 1.134 -0.380", "H -2.301 -2.723 -1.324", "H -1.069 0.382 -2.928", "H 0.690 -1.217 -0.093", "H -0.721 -0.521 2.697", "H 2.133 -0.644 1.507", "H 2.171 0.901 1.622", "H 1.232 3.169 1.427", "H 0.922 2.135 0.275", "H -1.709 0.807 1.573", "H -0.387 1.490 2.034"]}, "run_times": ["search by a learned potential (OrbMol-v2) plus a model of solvation (31 atoms): 828 s on 32 vCPUs (AMD EPYC).", "convergence of saddles, with the descents to their ends, by B3LYP-D4 in C-PCM water, in PySCF, 4 runs (31 atoms): 921 to 1,078 s each on 16 vCPUs (AMD EPYC, Intel Xeon).", "relaxation of the lowest candidates by B3LYP-D4 in C-PCM water, in PySCF, 4 runs (31 atoms): 575 to 989 s each on 16 vCPUs (AMD EPYC).", "vibrations by B3LYP-D4 in C-PCM water, in PySCF, 8 runs (31 atoms): 825 to 1,266 s each on 32 vCPUs (AMD EPYC, Intel Xeon).", "search by a learned potential (OrbMol-v2) plus a model of solvation, 3 runs (14 to 16 atoms): 170 to 438 s each on 16 vCPUs (AMD EPYC).", "relaxation of the lowest candidates by B3LYP-D4 in C-PCM water, in PySCF, 4 runs (8 to 16 atoms): 66 to 199 s each on 4 vCPUs (AMD EPYC, Intel Xeon).", "vibrations by B3LYP-D4 in C-PCM water, in PySCF, 3 runs (14 to 16 atoms): 179 to 207 s each on 16 vCPUs (AMD EPYC).", "search by a learned potential (OrbMol-v2) plus a model of solvation, 2 runs (8 to 9 atoms): 161 to 204 s each on 4 vCPUs (AMD EPYC).", "vibrations by B3LYP-D4 in C-PCM water, in PySCF, 2 runs (8 to 9 atoms): 79 to 102 s each on 4 vCPUs (AMD EPYC).", "relaxation of the lowest candidates by B3LYP-D4 in C-PCM water, in PySCF (14 atoms): 173 s on 8 vCPUs (Intel Xeon).", "def2-TZVPD single points in PySCF, in four functionals in SMD water, and in ωB97M-V also in C-PCM and a vacuum, 8 runs (31 atoms): 1,177 to 1,430 s each on 8 vCPUs (AMD EPYC, Intel Xeon).", "def2-TZVPD single points in PySCF, in four functionals in SMD water, and in ωB97M-V also in C-PCM and a vacuum, 5 runs (8 to 16 atoms): 117 to 300 s each on 4 vCPUs (AMD EPYC)."]}